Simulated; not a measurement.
{"formula": "ZrTiPd4", "space_group": "Cmcm", "property": "optical response and colour of a metal", "method": {"name": "r²SCAN", "program": "dft", "known_error": "In our tests on 21 metals, its reflectance near 633 nm missed the measured one by 4 percentage points in the median, but by 19 to 28 in copper, TiN and AuAl₂, and in an earlier test by 38 in VN."}, "notes": ["The spectrum is that of independent particles, without local fields or spin–orbit coupling. The free electrons' damping isn't calculated, but taken as 0.1 eV. The transitions between bands are smeared by 0.1 eV, and their lifetimes, which would smooth peaks and dips, are left out.", "A reflectance is a flat surface's at normal incidence, and the colour is that of its mirror reflection in daylight. They and ε are means over polarisations. The film is free-standing and has that mean ε, and the sunlight is AM1.5G. The sphere is far smaller than the wavelength, and a value for a range is a mean over photon energy. The dip is the lowest clear local minimum from 390 to 750 nm, and its place is only rough.", "The lowest plasmon is taken as the first energy at which ε₁ rises through zero with an ε₂ under 2, or under 5 if that zero is sharp. The strongest peak of energy loss can lie far higher. Over 8 eV ε₁ often grazes zero, so the plasmon can be many eV wide, and another zero could have counted. Its energy hasn't been tested against measurement."], "values": {"unscreened_plasma_energy_of_free_electrons_eV": 2.67, "least_unscreened_plasma_energy_over_polarisations_eV": 2.31, "polarisation_of_plasmon_and_onset": "along c", "lowest_plasmon_eV": 10.62, "interband_onset_eV": null, "reflectance_percent": {"450 nm": 52, "550 nm": 49, "633 nm": 50, "650 nm": 51}, "permittivity_at_633_nm": {"ε1": 6.8, "ε2": 20}, "dip_in_reflectance": {"wavelength_nm": 560, "reflectance_percent": 49}, "interband_ε2": {"0.5 eV": 63, "0.75 eV": 38, "1 eV": 31, "1.25 eV": 27, "1.5 eV": 24, "2 eV": 20, "3 eV": 22, "5 eV": 10}, "colour_CIELAB": {"L*": 76, "a*": 1, "b*": -2, "C*": 3}, "sunlight_absorbed_by_an_opaque_piece_percent": 46, "daylight_through_a_10_nm_film_percent": 21, "width_of_hyperbolic_range_eV": 0.0, "absorption_of_a_small_sphere_in_water_um2_per_um3": {"400 to 700 nm": 10, "700 to 1350 nm": 5.0}, "mean_interband_ε2_from_800_to_2500_nm": 34}, "structure": {"cell": {"a": 3.992, "b": 12.23, "c": 7.871}, "sites": [["Zr", "4c", 0, 0.1786, 0.25], ["Ti", "4c", 0, 0.4784, 0.25], ["Pd", "4a", 0, 0, 0], ["Pd", "4c", 0, 0.8386, 0.25], ["Pd", "8f", 0, 0.3401, 0.5094]], "relaxed_in": "r²SCAN", "starting_structure": "a calculated one from the Alexandria database"}, "ground_state": {"method": "r²SCAN", "program": "dft", "energy_above_hull_meV_per_atom": 94, "magnetic_order": "none"}, "notes_on_the_results": {"notes": ["The free electrons' plasma energy is 2.67 eV (2.6 along a, 2.3 along b and 3.1 along c). The plasmon is given for light polarised along c, where the crystal conducts best. That polarisation's ε₁ first rises through zero at 1.08 eV, but with an ε₂ of 25 that is too damped to count as a plasmon. The lowest zero that is sharp, or has little loss, is the plasmon at 10.62 eV.", "For light polarised along c, the ε₂ of the transitions between bands is already over 1 at 0.3 eV, the lowest energy that is looked at, so no onset is given. A clear window, in which it stays under 1 just above the plasmon, is looked for only where the plasmon lies under 5 eV.", "At 633 nm, depending on the polarisation, it reflects 55% along a, 50% along b and 46% along c, a contrast of 9 points.", "The absorption of a small sphere of it in water has no strong, clear peak between 0.5 and 5 eV, but rises to 49 μm² per μm³ by 5 eV. The sphere's plasmon needs ε₁ near −3.5 and a small ε₂.", "From 3.09 eV to 3.98 eV, ε₁ is negative for one polarisation and positive for another, and that is the widest of several such stretches. But to count as hyperbolic it has to be larger in size than ε₂ in both, and no such range is 0.05 eV wide. Within that stretch it comes nearest at 3.51 eV, where ε is −4.0 + 20i along a, −2.4 + 19i along b and 3.7 + 19i along c."]}, "run_times": {"this_property": ["r²SCAN single point with independent-particle optics (12 atoms, 324 k-points, 215 bands, k·p interpolation between the k-points): 4.1 min on 4 vCPUs (Intel Xeon)."]}}